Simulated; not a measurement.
{"formula": "TiCr2Si6", "space_group": "C222", "property": "magnetic ground state among collinear orders", "method": {"name": "r²SCAN", "program": "our DFT code", "known_error": "On metals of V to Ni other than oxides and halides in our tests, it told rightly whether a magnet has a net moment or is an antiferromagnet in 82 of 96, made strong magnets' net moments 14% too large on average, and gave moments to 13 of 22 that have no magnetic order. Its competing phases and elements may have used any of our builds. Put on one zero, their energies agreed within 0.13 meV per atom in nine of ten, but about one magnetic run in fifty ended in another state."}, "notes": ["The moments are spins alone, and a site's is that within a sphere whose radius is about 0.4 of its atom's shortest bond.", "A label such as Si2 counts that element's sites, in the structure's order.", "Moments that are too large can reverse the polarisation's sign, as they do in iron.", "r²SCAN puts the magnetic metals Cr, Fe and Co too low in energy beside many of their compounds, so one that has been made can seem unstable, most of all where that element is among its competing phases.", "In our tests r²SCAN made most magnetic metals' net moments too large, a few by over half. A weak moment can be several times too large, and even a large one may not be real."], "caution": "Some of these results are doubtful; see the notes after them.", "values": {"magnetic_order": "ferromagnetic", "kind_of_order_is_decided_in_this_method": false, "net_moment_μB_per_formula_unit": 1.89, "magnetisation_T": 0.2, "site_moments_μB": {"Ti": 0.22, "Cr": 0.89, "Si2": -0.04}, "spin_polarisation_at_fermi_level_percent": -26, "list_of_orders": [{"order": "parallel spins", "energy_meV_per_magnetic_atom": 0}, {"order": "spins opposed in none of the Cr–Cr pairs at 3.06 Å, all at 4.40 Å and none at 4.86 Å (no moment on Ti)", "energy_meV_per_magnetic_atom": 5.9}, {"order": "spins opposed in none of the Cr–Cr pairs at 3.06 Å, all at 4.40 Å and all at 4.86 Å (no moment on Ti)", "energy_meV_per_magnetic_atom": 6.9}, {"order": "spins opposed in none of the Cr–Cr pairs at 3.06 Å, none at 4.40 Å and all at 4.86 Å (no moment on Ti and 0.6 μB on Cr)", "energy_meV_per_magnetic_atom": 25}, {"order": "spins opposed in all of the Cr–Cr pairs at 3.06 Å, none at 4.40 Å and none at 4.86 Å (no moment on Ti and 0.7 μB on Cr)", "energy_meV_per_magnetic_atom": 29}]}, "structure": {"cell": {"a": 4.531, "b": 7.785, "c": 6.354}, "sites": [["Ti", "2a", 0, 0, 0], ["Cr", "4k", 0.25, 0.25, 0.6619], ["Si", "4g", 0, 0.3368, 0], ["Si", "8l", 0.2443, 0.4165, 0.3366]], "relaxed_in": "r²SCAN", "starting_structure": "a calculated one from the Materials Project"}, "ground_state": {"method": "r²SCAN", "program": "our DFT code", "energy_above_hull_meV_per_atom": 73}, "repeats": [{"of": "relaxation and ground state", "report": ["VASP relaxed TiCr₂Si₆ again in r²SCAN, from our DFT code's structure but with its own starting spins, with VASP's own PAW files and energies of the elements. Our DFT code's values are in brackets.", "It has space group C222, with a = 4.533 Å (4.531 Å), b = 7.788 Å (7.785 Å), c = 6.355 Å (6.354 Å), and no atom shifted by more than 0.003 Å within the cell.", "Formation energy: −0.281 eV per atom (−0.287).", "Volume: 12.46 Å³ per atom (12.45).", "Gap: 0.00 eV (0.00).", "Net moment: 1.89 μB per formula unit (1.89).", "Largest site moment: 0.89 μB (0.89).", "Magnetism: undecided, since the lowest states are too close to rank with confidence. One has opposed spins and no net moment, and the results here are for another, which is ferromagnetic, with a net moment of 1.89 μB per formula unit (μ₀M = 0.196 T). The moments within atomic spheres, whose radii are about 0.4 of each atom's shortest bond and so grow with it, are Ti 0.22, Cr 0.89, Si2 −0.04 μB.", "This is the lowest state found from 15 collinear starts. On the structure relaxed from parallel spins, rougher runs with fewer k-points give the states these energies in meV per Cr, by the share of Cr–Cr pairs that are opposed: parallel, 0; none at 3.06 Å, all at 4.40 Å and none at 4.86 Å (no moment on Ti), +5.2; none at 3.06 Å, all at 4.40 Å and all at 4.86 Å (no moment on Ti), +8.3; none at 3.06 Å, none at 4.40 Å and all at 4.86 Å (no moment on Ti and 0.6 μB on Cr), +27; all at 3.06 Å, none at 4.40 Å and none at 4.86 Å (no moment on Ti), +31. With each relaxed and with the full k-points, the best other state lies 0.2 meV per Cr higher. The list leaves out further states, from +40 up."], "run_times": {"this_calculation": ["VASP, r²SCAN single point, 18 runs (light settings): from 1.7 min (9 atoms, 48 k-points, spin-polarised) to 29 min (18 atoms, 120 k-points, spin-polarised) on 4 vCPUs (AMD EPYC), summing to 3.4 h.", "VASP, r²SCAN single point, 4 runs (spin-polarised): from 3.5 min (9 atoms, 420 k-points) to 21 min (36 atoms, 60 k-points, light settings) on 16 vCPUs (AMD EPYC), summing to 58 min.", "The learned potential PET-OMat, finite-difference Hessian to precondition DFT's relaxation, 4 runs: from 11 s (18 atoms) to 13 s (9 atoms) on 4 vCPUs, summing to 46 s.", "VASP, r²SCAN relaxation, 4 runs: from 2.8 min (9 atoms, 180 k-points, 4 steps) to 33 min (18 atoms, 90 k-points, spin-polarised, 7 steps) on 16 vCPUs, summing to 52 min.", "VASP, r²SCAN single point with band energies (9 atoms, 420 k-points, bands at 218 k-points, spin-polarised): 13 min on 16 vCPUs (AMD EPYC).", "Together these used 46 vCPU-hours."]}}], "notes_on_the_results": {"notes": ["By their coarse meshes of k-points, the list's energies can be several meV off.", "The polarisation is averaged over about 0.1 eV, and is negative since it favours the minority spin.", "The magnetic order is undecided, since the lowest states are too close to rank with confidence. One of them has opposed spins and no net moment, and the values are for another.", "This is the lowest state found from 15 collinear starts. The list's distances and energies, per Cr, are from rougher runs with fewer k-points, on the structure relaxed from parallel spins. With the two compared states relaxed and with the full k-points, the best other state lies 0.7 meV per Cr higher. The list leaves out further states, from +40 up.", "It isn't a half-metal: the majority spin has a gap of 0.28 eV, but the Fermi level lies 0.12 eV below it."]}}